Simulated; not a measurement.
{"formula": "KTaTeO6", "space_group": "P-31c", "property": "orbital make-up of the electronic states", "method": {"name": "r²SCAN, with Löwdin's projections of the states", "program": "our DFT code", "known_error": "In our tests on 61 crystals, our DFT code and VASP agreed within 0.05 eV on a centre and 1 point on a share nine times in ten, but another choice of orbitals often changes a share by 10 to 60% of itself, and typically moves a centre by 0.1 eV, or by 0.3 for an early metal's d and 0.7 for a metal's p."}, "notes": ["Our DFT code projects the states on free atoms' orbitals, made orthogonal by Löwdin's method, and our own script averages over energy, so counts and shares are approximate.", "A shell's centre is the mean energy of the middle 80% of its filled states, over all its element's atoms, and its marks are the means around their 10% and 90% points. Its count includes its share of the bonds, so a formally empty shell has one too.", "What a shell has below the lowest energy that is counted, as in the 2s bands of N, O and F, is left out, so its count can be short.", "Energies are from the valence-band top, and states are counted down to −12 eV, or −17 for K 3p and Te 5s. A shell may have gaps between its marks, so its centre is a mean and needn't be a level. Weight in a distant band can pull a mark far out, and the centre too.", "The shares of the highest filled and the lowest empty state are means over any states that are degenerate with them. Those within 0.3 eV can differ, since a flatter band nearby can outweigh that state.", "The rest of the states lies in shells that aren't named, such as most elements' outer s, or in no orbital, as between the atoms. Most metals' empty p shells aren't projected on, so their neighbours' counts and shares take in part of that weight.", "These states are calculated without spin–orbit coupling, which would split Ta 5d and Te 5p.", "The remaining notes are on the crystal's structure and ground state.", "In a wide-gap oxide of Ti, V, Nb, Ta, Mo or W, the gap in r²SCAN is typically 0 to 15% below the measured edge of absorption, by our tests."], "structure": {"cell": {"a": 5.299, "c": 11.757}, "sites": [["K", "2b", 0, 0, 0], ["Ta", "2c", "1/3", "2/3", 0.25], ["Te", "2d", "2/3", "1/3", 0.25], ["O", "12i", 0.0088, 0.395, 0.6573]], "relaxed_in": "r²SCAN", "starting_structure": "a calculated one from the Alexandria database"}, "values": {"filled_shells": {"K 3p": {"electrons_per_atom": 6.0, "centre_eV": -10.11, "lower_mark_eV": -10.2, "upper_mark_eV": -10.1}, "Ta 5d": {"electrons_per_atom": 2.3, "centre_eV": -3.16, "lower_mark_eV": -5.2, "upper_mark_eV": -1.2}, "Te 5s": {"electrons_per_atom": 0.7, "centre_eV": -8.66, "lower_mark_eV": -9.0, "upper_mark_eV": -7.5}, "Te 5p": {"electrons_per_atom": 1.2, "centre_eV": -4.9, "lower_mark_eV": -5.3, "upper_mark_eV": -3.3}, "O 2p": {"electrons_per_atom": 4.9, "centre_eV": -1.86, "lower_mark_eV": -4.9, "upper_mark_eV": -0.3}}, "shares_within_0.3_eV_of_the_valence_band_top_percent": {"O 2p": 97, "the rest": 2}, "shares_within_0.3_eV_of_the_conduction_band_bottom_percent": {"Ta 5d": 38, "O 2p": 26, "Te 5s": 23, "the rest": 13}, "shares_of_the_highest_filled_state_percent": {"O 2p": 98, "the rest": 2}, "shares_of_the_lowest_empty_state_percent": {"Ta 5d": 37, "O 2p": 24, "Te 5s": 23, "the rest": 16}}, "ground_state": {"method": "r²SCAN", "program": "our DFT code", "energy_above_hull_meV_per_atom": 62, "magnetic_order": "none"}, "notes_on_the_results": {"notes": ["The highest energy at which K 3p holds most of the states is −10.06 eV, and the next band begins 0.95 eV above that.", "The remaining notes are on the crystal's structure and ground state.", "The crystal lies 62 meV per atom above another structure of this formula, one built by analogy with a form of KTaWO₆, in space group Ima2."]}, "run_times": {"this_property": ["Our DFT code, r²SCAN single point with density of states (18 atoms, 108 k-points, 720-point k-mesh for the density of states): 30 s on 16 vCPUs (Intel Xeon)."]}}